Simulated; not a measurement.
{"formula": "Tb2FeSi2", "space_group": "C2/m", "property": "electric field gradients and quadrupole couplings", "method": {"name": "r²SCAN", "program": "our DFT code", "known_error": "In our tests on 74 crystals, none a known magnet or with a U, 83 quadrupole couplings lay typically 10% from the measured ones, but small ones can be far off, and in four salts with nearly degenerate d orbitals Fe's Mössbauer splittings were mostly 1.6 to 3 times too large."}, "notes": ["The gradients are for atoms at rest. Vzz is the tensor's principal value of largest size. A site's number counts its element's sites in the structure's order.", "The gradients are those of the magnetic state, whose order, uneven filling of the orbitals or slight distortion can give a site a gradient or an asymmetry that the structure's symmetry forbids. Where it makes a site's atoms differ, the largest is given.", "In our tests on five metals of lanthanides with 4f in the core, each relaxed in both codes, our DFT code's and VASP's gradients at atoms other than the lanthanide and Pt differed by up to a quarter, and small ones and their asymmetries by more.", "The remaining notes are on the crystal's structure and ground state.", "Tb is calculated as trivalent, with its 4f electrons held in the core, so their moment and levels are left out. Its PAW file is pslibrary's, regenerated with an added f projector that was set by agreement with VASP.", "r²SCAN puts the magnetic metals Cr, Fe and Co too low in energy beside many of their compounds, so one that has been made can seem unstable, most of all where that element is among its competing phases.", "r²SCAN can give a metal moments that are too large, or that the real one lacks, and can choose the wrong order."], "caution": "Some of these results are doubtful; see the notes after them.", "structure": {"cell": {"a": 10.576, "b": 4.18, "c": 10.085, "beta": 118.67}, "sites": [["Tb", "4i", -0.0013, 0, 0.1728], ["Tb", "4i", 0.1889, 0, 0.6077], ["Fe", "4i", 0.2743, 0, 0.1316], ["Si", "4i", 0.3498, 0, 0.936], ["Si", "4i", 0.4948, 0, 0.6207]], "relaxed_in": "r²SCAN", "starting_structure": "a measured one from the Crystallography Open Database"}, "values": {"sites": {"Tb1": {"Vzz_1e21_V_per_m2": null}, "Tb2": {"Vzz_1e21_V_per_m2": null}, "Fe": {"Vzz_1e21_V_per_m2": -3.06, "asymmetry": 0.76, "Vzz_axis": "at 78° to its shortest bond (to Si)"}, "Si1": {"Vzz_1e21_V_per_m2": 3.64, "asymmetry": 0.4}, "Si2": {"Vzz_1e21_V_per_m2": 2.97, "asymmetry": 0.36}}}, "ground_state": {"method": "r²SCAN", "program": "our DFT code", "energy_above_hull_meV_per_atom": 28, "magnetic_order_without_4f_moments": "antiferromagnetic"}, "notes_on_the_results": {"notes": ["In 10²¹ V/m², Vzz comes out as −4.49 (asymmetry 0.75) at Tb1 and −6.9 (asymmetry 0.30) at Tb2. That isn't given as a value, since the 4f electrons are frozen as a round shell, which leaves out their own gradient.", "By Löwdin's projections, Fe's d orbitals hold 6.76 electrons, and dxy + dx²−y² − (dxz + dyz)/2 − dz² is −0.11, with z along the axis of Vzz. These counts move charge from anions to cations, so they compare only between sites with like neighbours, and to about 0.03 electron. A positive imbalance makes Vzz more positive, but uneven p orbitals, which aren't counted, often outweigh it.", "At Si1 and Si2, a coarser mesh of k-points may change the gradient by up to a quarter, or by 0.04 × 10²¹ V/m² where it is small.", "The remaining notes are on the crystal's structure and ground state.", "In its magnetic order, a distortion shifts atoms by up to 0.03 Å, which is averaged out in the structure that is given."]}, "run_times": {"this_property": ["Our DFT code, r²SCAN single point with electric field gradients, 2 runs (20 atoms, spin-polarised): 3.0 min (270 k-points) and 5.2 min (528 k-points) on 16 vCPUs (AMD EPYC).", "Our DFT code, r²SCAN single point (20 atoms, 270 k-points, spin-polarised): 3.7 min on 16 vCPUs (AMD EPYC).", "Together these used 3.2 vCPU-hours."]}}